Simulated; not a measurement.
{"formula": "Ni", "space_group": "Fm-3m", "property": "the elastic constants, and the bulk, shear and Young's moduli", "method": {"name": "small strains, starting from the crystal as relaxed in BLYP", "program": "our DFT code", "run_in": "BLYP", "as_run": ["Our DFT code strained the relaxed crystal, in BLYP."], "in_general": "The cell is strained slightly along each independent direction, its atoms are relaxed, and the elastic constants are read from the stresses, in the ground state's own method and magnetic order. The moduli are Hill's means for a dense polycrystal at 0 K. They say how a perfect crystal gives at first, and nothing of when it yields or breaks. Our DFT code, VASP or ABINIT gives the forces and stresses, and our own scripts fit the constants to them. Outside our DFT code they also relax the atoms, and they correct VASP's stress for its cutoff."}, "notes": ["Our DFT code strained the relaxed crystal, in BLYP."], "structure": {"cell": {"a": 3.577}, "sites": [["Ni", "4a", 0, 0, 0]], "relaxed_in": "BLYP", "starting_structure": "a measured one from the Crystallography Open Database"}, "values": {"bulk_modulus_in_GPa": 170, "shear_modulus_in_GPa": 75, "Young's_modulus_in_GPa": 196}, "notes_on_the_results": {"notes": ["Elastic constants in GPa (atoms relaxed under strains of about 2%): C₁₁ = 237, C₁₂ = 136, C₄₄ = 98.3.", "A polycrystal, by Hill's mean: bulk modulus 170 GPa, shear modulus 75.1 GPa, Young's modulus 196 GPa, Poisson's ratio 0.31."]}, "run_times": {"this_calculation": ["Our DFT code, BLYP relaxation in a fixed cell for the elastic constants, 2 runs (1 atom, 32×32×32 k-mesh, spin-polarised, 1 step): 11 to 24 s each on 16 vCPUs.", "Our DFT code, BLYP relaxation in a fixed cell for the elastic constants (1 atom, 32×32×32 k-mesh, spin-polarised, 1 step): 14 s on 4 vCPUs (Intel Xeon).", "Together these used 10 vCPU-minutes."]}}